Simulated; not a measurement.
{"title": "Co-reactant's ligand exchange, on θ-TaN(0001), with a full layer of NH in the places of the next N: first TaF₅ monomer binds at N–H and loses F as HF; and in this step NH₃ replaces the grafted group's F with NH₂, releasing HF", "sort": "co-reactant's ligand exchange", "process": "Steps of this sort occur in a co-reactant's half-cycle of atomic layer deposition. These molecules and this surface are one of many combinations that were calculated for comparison, and need not be a working process.", "equation": "N–TaF₄* + NH₃ → N–TaF₃(NH₂)* + HF", "notation": "A star marks what is bound to the surface. The atoms before a grafted atom count the surface's hydrogens that its ligands have taken, and it may be bonded to more.", "surface": "θ-TaN(0001), with a full layer of NH in the places of the next N, carrying the product of N–H* + TaF₅ → N–TaF₄* + HF. Its Ta atom is bonded to one N of the face's own", "molecules": ["TaF₅, tantalum pentafluoride", "NH₃, ammonia", "HF, hydrogen fluoride"], "series": [{"series": "on several surfaces: first TaF₅ monomer binds at X–H and loses F as HF; and in this step NH₃ replaces the grafted group's F with NH₂, releasing HF", "what_changes": "the surface", "here": "θ-TaN(0001), with a full layer of NH in the places of the next N"}, {"series": "on θ-TaN(0001), with a full layer of NH in the places of the next N: first TaL₅ binds at N–H and loses L as HL; and in this step NH₃ replaces the grafted group's L with NH₂, releasing HL", "what_changes": "the ligand L", "here": "F"}], "method": {"slab": "The slab was cut from the bulk crystal, with 7 atomic layers, and Ta outermost on both sides. The lowest 3 are held at the bulk's places. The cell has r²SCAN+rVV10's own lattice constants. θ-TaN has the structure of WC, and isn't the usual hexagonal phase, ε. Barrier films are mostly cubic or amorphous. The full, ordered layer is an idealised ending. For this record DFT relaxed all but the 36 held atoms of the slab's 112 (Ta₄₉N₄₈H₁₁F₄), in a periodic cell of 10.15 by 10.15 Å at 120° (0.89 nm²) that is 30 Å high.", "dft": "Plane-wave PAW DFT in our DFT code, with a cutoff of 570 eV (around which the plane waves fade out), a 3×3 mesh of k-points shifted from Γ by 0.5 and 0.5 of a step, Gaussian smearing of 0.2 eV and a dipole correction. Each gas is one molecule in a box, at the same cutoff. Structures were converged on r²SCAN+rVV10's own forces, to 0.03 eV/Å unless a doubt says otherwise, by our optimiser, in which a learned potential only chooses the next point. Each energy is then a single point with a search for lower electronic states, magnetic ones included. The values in rev-vdW-DF2 and RPBE are such single points on r²SCAN+rVV10's structures, and not those methods' own minima or saddles. RPBE has no dispersion term, so can put a state that dispersion binds, as it does a large adsorbed molecule, far too high.", "search": "Paths were searched with the potential PET-MAD (PET-MAD-S 1.6, learned from r²SCAN without spin), with D3(BJ) added. From 12 choices of reacting atoms it relaxed 205 poses with the bonds half made, tried to climb from 25 of them to saddles, and drove the bonds from 20 other starts, and found 22 paths, repeats included. The choices were of these sorts: at the grafted Ta, with the molecule's hydrogen going straight to the F; at the grafted Ta, with the molecule's proton passed on by an NH bonded to three Ta. A second learned potential made 141 further searches for saddles and relaxed 200 poses of the adsorbed gas. 5 of the lowest paths were then tried in DFT. A path, or another reaction altogether, may exist.", "zero_point_terms": "They are harmonic, from the vibrations of 10 atoms at and around the reacting bonds, with all the others held. Each is for r²SCAN+rVV10's own states, and needn't suit a method whose value is between others.", "warnings": "The optimiser's points go through the program's interface for dynamics, which can warn of a trajectory's energy whenever the search jumps to an unrelated structure. A real change of electronic state at a given structure shows against its single point, and is then listed as a doubt."}, "known_errors": ["This sort of step missed our check against measurements. Against 4 measured apparent activation energies, of silanes with silica's OH and of water with Al–CH₃, with zero-point terms added, r²SCAN+rVV10 was off by 0.27 eV on average (31% of their mean size), and too low in 2. On the same structures the error was 0.26 eV (30%) in HSE06-D3(BJ), 0.28 eV (33%) in rev-vdW-DF2, 0.48 eV (56%) in RPBE. Of 5 differences over 0.3 eV between those cases, r²SCAN+rVV10 had the right sign in 3, and was off by 0.45 eV (55%) on average. One reference was measured in supercritical CO₂, and one is our slope through two measured rates. No barrier of a metal precursor, or on a nitride, was checked. As a rough test of energies, one molecule's ligand exchanges in r²SCAN+rVV10 released this share of a whole cycle's measured heat, which includes the film's condensation: 72% for Al₂O₃.", "In 97 random steps of this kind, searched with one potential, a second search with twice the tries found a path more than 0.1 eV lower, or one with no barrier, in 16, where barriers averaged 0.9 eV. Three slower ones hadn't ended, and neither search can find a mechanism that wasn't among its routes.", "On our structures, mostly of non-metals, VASP's single points repeated 133 of r²SCAN+rVV10's barriers to 0.008 eV on average (1% of their mean size), and 159 reaction energies to 0.012 eV (1%). A finer k-mesh moved such values by under 0.01 eV on average (under 1%), and by 0.17 eV at most.", "Energies are electronic ones, extrapolated to no smearing, with no zero-point, thermal or entropy terms and no spin–orbit coupling. They hold for this slab and coverage, and the slab's size wasn't varied for this case."], "doubts": ["Some of these results are doubtful; see the notes after them."], "reacting_bonds": {"where_the_product's_search_began": "at the grafted Ta, with the molecule's hydrogen going straight to the F", "bonds_to_form": ["H114–F112", "Ta108–N113"], "bonds_to_break": ["N113–H114"], "bonds_free_to_break_or_stay": ["Ta108–F112"]}, "outcome": "No path for this step was found, so the barrier is unknown. One search ended thus: “The search hadn't ended after 61 DFT calculations.” The product is the lowest that a separate search with the potential found, relaxed by DFT.", "values": [{"quantity": "barrier", "definition": "No path was found.", "eV": null}, {"quantity": "adsorption energy", "definition": "The energy of the adsorbed complex less that of the reactants apart. It's negative where the gas binds, before it reacts. Only places near the reacting sites were searched.", "eV": {"r²SCAN+rVV10": -0.82, "rev-vdW-DF2": -0.69, "RPBE": -0.34}, "agreement": "The slab's 2 methods with dispersion agree on the sign, and span 0.13 eV, or 16% of r²SCAN+rVV10's value. RPBE, without dispersion, has the same sign as r²SCAN+rVV10.", "zero_point_term_to_add_eV": {"r²SCAN+rVV10": 0.1}}, {"quantity": "reaction energy", "definition": "The energy of the products apart less that of the reactants apart. It's negative where the step releases energy.", "eV": {"r²SCAN+rVV10": 1.05, "rev-vdW-DF2": 0.98, "RPBE": 1.11}, "agreement": "The slab's 2 methods with dispersion agree on the sign, and span 0.07 eV, or 7% of r²SCAN+rVV10's value. RPBE, without dispersion, has the same sign as r²SCAN+rVV10.", "zero_point_term_to_add_eV": {"r²SCAN+rVV10": -0.04}}], "notes": ["In rev-vdW-DF2 the atoms' moments differ much from r²SCAN+rVV10's in the surface before the step, the adsorbed complex and the surface after the step.", "In RPBE the atoms' moments differ much from r²SCAN+rVV10's in the surface before the step, the adsorbed complex and the surface after the step."], "states": {"about": "All of these are r²SCAN+rVV10's, unless a key names another method. An atom's number is its place in the cell, and a bonded neighbour is any atom within about 1.3 times the sum of the covalent radii, which at a saddle can be a mere contact. Energies count from the surface before the step, with any arriving gas far away. Stiff vibrations are the harmonic ones above 1300 cm⁻¹, of the atoms around the reacting bonds alone. Atoms' moments are Hirshfeld's. Where a molecule has no bound empty level, its LUMO is a state of its box. A d band's centre is taken from 10 eV below the Fermi level to 5 eV above. The dipole is the whole cell's, and is positive where its positive end is on top.", "in_order": [{"state": "the surface before the step", "is": "a minimum", "lengths_Å": {"Ta108–F112": 1.91}, "bonded_neighbours_Å": {"Ta108": "N85 1.87, F111 1.90, F109 1.90, F110 1.91, F112 1.91", "F112": "Ta108 1.91"}, "bader_charges_e": {"Ta108": 3.0, "F112": -0.7}, "moments_muB": {"cell": -0.37, "Ta108": 0.0, "F112": 0.0}, "work_function_eV": 4.59, "d_band_centres_from_the_fermi_level_eV": {"Ta108": 0.05}, "dipole_e_Å": 0.32}, {"state": "the arriving gas", "is": "a molecule of NH₃", "lengths_Å": {"N113–H114": 1.01}, "stiff_vibrations_per_cm": [1669, 1671, 3476, 3592, 3593], "bonded_neighbours_Å": {"N113": "H115 1.01, H114 1.01, H116 1.01", "H114": "N113 1.01"}, "bader_charges_e": {"N113": -1.05, "H114": 0.35}, "homo_lumo_gap_eV": {"r²SCAN+rVV10": 6.23}}, {"state": "the adsorbed complex", "is": "a minimum off the path, the lowest that was found with the gas whole, which may lie at another site", "energy_eV": -0.82, "lengths_Å": {"N113–H114": 1.01, "N113–Ta108": 2.46, "H115–Ta108": 2.96}, "stiff_vibrations_per_cm": [1648, 1657, 3474, 3601, 3605], "bonded_neighbours_Å": {"Ta108": "N85 1.90, N113 2.46, F111 1.92, F110 1.92, F109 1.92, F112 1.92", "N113": "H114 1.01, H116 1.01, H115 1.01, Ta108 2.46", "H114": "N113 1.01", "H115": "N113 1.01"}, "bader_charges_e": {"Ta108": 3.03, "N113": -1.09, "H114": 0.39, "H115": 0.39, "sum over the atoms from the gas": 0.09}, "moments_muB": {"cell": 0.43, "Ta108": 0.0, "N113": 0.0, "H114": 0.0, "H115": 0.0}, "work_function_eV": 2.97, "dipole_e_Å": 1.12}, {"state": "the surface after the step", "is": "a minimum", "lengths_Å": {"Ta108–N113": 2.01}, "stiff_vibrations_per_cm": [1539, 3532, 3630], "bonded_neighbours_Å": {"Ta108": "N85 1.89, N113 2.01, F110 1.91, F109 1.91, F111 1.91", "N113": "H116 1.01, H115 1.01, Ta108 2.01"}, "bader_charges_e": {"Ta108": 2.93, "N113": -1.29}, "moments_muB": {"cell": 0.43, "Ta108": 0.0, "N113": 0.0}, "work_function_eV": 3.98, "dipole_e_Å": 0.62}, {"state": "the leaving gas", "is": "a molecule of HF", "lengths_Å": {"H114–F112": 0.92}, "stiff_vibrations_per_cm": [4093], "bonded_neighbours_Å": {"F112": "H114 0.92", "H114": "F112 0.92"}, "bader_charges_e": {"F112": -0.72, "H114": 0.72}, "homo_lumo_gap_eV": {"r²SCAN+rVV10": 9.74}}]}, "structures": {"about": "Positions in Å of the reacting groups and the atoms that hold them, with the vacuum along +z. The slab is periodic in its plane, so two bonded atoms may be printed a cell apart. The minima and saddles are r²SCAN+rVV10's.", "the surface before the step": "N85 -1.69 5.86 15.97; Ta108 -1.70 5.86 17.85; F109 -3.18 4.84 18.46; F110 -0.66 4.35 18.36; F111 -0.22 6.89 18.45; F112 -2.74 7.37 18.40", "the surface after the step": "N85 -1.70 5.85 15.97; Ta108 -1.63 5.93 17.86; F109 -0.74 4.29 18.31; F110 -0.09 6.83 18.54; F111 -2.62 7.49 18.35; N113 -3.22 5.00 18.69; H115 -3.14 4.07 19.08; H116 -3.93 5.53 19.17"}, "notes_on_the_results": {"doubts": ["The program warned of the electronic state or energy of the surface before the step (unconfirmed state).", "The program warned of the electronic state or energy of the adsorbed complex (unconfirmed state).", "The program warned of the electronic state or energy of the surface after the step (unconfirmed state)."]}, "run_times": ["search for the lowest product with the learned potential PET-MAD and D3(BJ), 2 runs (114 to 116 atoms): 292 to 294 s each on 16 vCPUs (AMD EPYC).", "first guesses at the step's saddles with the learned potential PET-MAD and D3(BJ), 2 runs (114 to 116 atoms): 313 to 474 s each on 16 vCPUs (AMD EPYC).", "relaxations with a learned potential, and not DFT, 3 runs (112 to 116 atoms): 23 to 37 s each on one shared H100.", "checks of the proposed structures with the learned potential PET-MAD and D3(BJ), 3 runs (114 to 116 atoms): 27 to 157 s each on 8 vCPUs (AMD EPYC, Intel Xeon).", "r²SCAN+rVV10 relaxation in our DFT code, with the learned potential PET-MAD choosing the steps, 5 runs (108 to 112 atoms): 264 to 13,730 s each on 16 vCPUs (AMD EPYC, Intel Xeon).", "r²SCAN+rVV10 single point in our DFT code, with a search for lower electronic states, 5 runs (108 to 112 atoms): 6,691 to 11,120 s each on 16 vCPUs (AMD EPYC, Intel Xeon, Intel Xeon 6975P-C).", "r²SCAN+rVV10 relaxation of a molecule in our DFT code, with the learned potential PET-MAD choosing the steps, 3 runs (2 to 6 atoms): 14 to 20 s each on 8 vCPUs (AMD EPYC).", "r²SCAN+rVV10 single point of a molecule in our DFT code, with a search for lower electronic states, 3 runs (2 to 6 atoms): 12 to 21 s each on 8 vCPUs (AMD EPYC).", "search for the step's paths with the learned potential PET-MAD and D3(BJ) (116 atoms): 3,785 s on 16 vCPUs (Intel Xeon).", "searches for saddles and their ends with a learned potential, and not DFT, 3 runs (116 atoms): 15 to 476 s each on one shared H100.", "turning groups about their bonds, with no energies: 6 s on 4 vCPUs (Intel Xeon).", "r²SCAN+rVV10 relaxation in our DFT code, with the learned potential PET-MAD choosing the steps, 8 runs (112 to 116 atoms): 2,540 to 10,287 s each on 32 vCPUs (AMD EPYC, Intel Xeon).", "r²SCAN+rVV10 single point in our DFT code, with a search for lower electronic states, 8 runs (112 to 116 atoms): 4,228 to 14,820 s each on 32 vCPUs (AMD EPYC, AMD EPYC 9755, Intel Xeon).", "r²SCAN+rVV10 search for saddles and their ends in our DFT code, with the learned potential PET-MAD choosing the steps (116 atoms): 59,549 s on 32 vCPUs (Intel Xeon).", "rev-vdW-DF2 single point of a molecule in our DFT code, with a search for lower electronic states, 2 runs (2 to 4 atoms): 10 to 20 s each on 8 vCPUs (AMD EPYC).", "RPBE single point of a molecule in our DFT code, with a search for lower electronic states, 2 runs (2 to 4 atoms): 7 to 12 s each on 8 vCPUs (AMD EPYC, AMD EPYC 9755).", "rev-vdW-DF2 single point in our DFT code, with a search for lower electronic states, 3 runs (112 to 116 atoms): 535 to 714 s each on 32 vCPUs (AMD EPYC, Intel Xeon 6975P-C).", "RPBE single point in our DFT code, with a search for lower electronic states, 3 runs (112 to 116 atoms): 757 to 1,067 s each on 32 vCPUs (AMD EPYC, AMD EPYC 9755, Intel Xeon 6975P-C).", "r²SCAN+rVV10 force constants by finite differences in our DFT code, 3 runs (112 to 116 atoms): 9,665 to 11,551 s each on 32 vCPUs (Intel Xeon).", "r²SCAN+rVV10 force constants by finite differences in our DFT code, 2 runs (2 to 4 atoms): 35 to 80 s each on 8 vCPUs (AMD EPYC, AMD EPYC 9755)."]}